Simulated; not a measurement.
{"formula": "Co4RuAl5", "space_group": "P4/mmm", "property": "Bader charges", "method": {"name": "r²SCAN, with Bader's analysis of the density", "program": "our DFT code", "known_error": "In our tests on over 100 crystals, our DFT code's and VASP's mean charges of an element differed by 0.01 e in the median, and by about 0.3 e at most, in perchlorates, where our DFT code's match a calculation with all the electrons."}, "notes": ["Sites are numbered by element in the order of the structure's list, and are given only where an element's atoms differ by 0.05 e or more.", "A Bader charge is not an oxidation state: in a salt it's usually smaller, and in an alloy it also counts how the atoms share the space.", "Our own script averages the atoms' charges, and gives any maximum of the density on a bond between two like atoms of a non-metal or metalloid to those atoms.", "Electrons between the atoms, as in an electride, count as an atom's unless the density has a maximum there.", "The remaining notes are on the crystal's structure and ground state.", "r²SCAN puts the magnetic metals Cr, Fe and Co too low in energy beside many of their compounds, so one that has been made can seem unstable, most of all where that element is among its competing phases.", "r²SCAN can give a metal moments that are too large, or that the real one lacks, and can choose the wrong order."], "caution": "The crystal's structure or ground state is in some doubt; see the notes after the results.", "structure": {"cell": {"a": 2.882, "c": 14.232}, "sites": [["Co", "2g", 0, 0, 0.2067], ["Co", "2g", 0, 0, 0.4021], ["Ru", "1a", 0, 0, 0], ["Al", "1d", 0.5, 0.5, 0.5], ["Al", "2h", 0.5, 0.5, 0.1059], ["Al", "2h", 0.5, 0.5, 0.3032]], "relaxed_in": "r²SCAN", "starting_structure": "a calculated one from the Alexandria database"}, "values": {"mean_charges_e": {"Co": -1.92, "Ru": -2.34, "Al": 2.01}, "charges_of_unlike_sites_e": {"Al1": 1.97, "Al2": 2.06, "Al3": 1.97}, "mean_basin_volumes_Å3": {"Co": 17.8, "Ru": 21.4, "Al": 5.1}}, "ground_state": {"method": "r²SCAN", "program": "our DFT code", "energy_above_hull_meV_per_atom": 14, "magnetic_order": "antiferromagnetic"}, "notes_on_the_results": {"notes": ["The remaining notes are on the crystal's structure and ground state.", "In its magnetic order, a distortion strains the crystal by up to 1.0%, which is averaged out in the structure that is given."]}, "run_times": {"this_property": ["Our DFT code, r²SCAN single point with Bader charges (20 atoms, 392 k-points, spin-polarised): 1.7 min on 16 vCPUs (AMD EPYC)."]}}